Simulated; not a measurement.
{"formula": "KEuPO4", "space_group": "Pnma", "property": "Bader charges", "method": {"name": "r²SCAN, with Bader's analysis of the density", "program": "our DFT code", "known_error": "In our tests on over 100 crystals, our DFT code's and VASP's mean charges of an element differed by 0.01 e in the median, and by about 0.3 e at most, in perchlorates, where our DFT code's match a calculation with all the electrons."}, "notes": ["A Bader charge is not an oxidation state: in a salt it's usually smaller, and in an alloy it also counts how the atoms share the space.", "Our own script averages the atoms' charges, and gives any maximum of the density on a bond between two like atoms of a non-metal or metalloid to those atoms.", "The remaining notes are on the crystal's structure and ground state.", "r²SCAN can make the volume of a compound of divalent Eu 5% too small.", "r²SCAN puts europium's filled 4f states too high, so the real gap may be much wider than r²SCAN's.", "r²SCAN can choose the wrong magnetic order, or give one to a crystal that really has none."], "caution": "The crystal's structure or ground state is in some doubt; see the notes after the results.", "values": {"mean_charges_e": {"K": 0.85, "Eu": 1.65, "P": 3.84, "O": -1.59}, "mean_basin_volumes_Å3": {"K": 17.1, "Eu": 18.1, "P": 2.8, "O": 15.0}}, "structure": {"cell": {"a": 7.335, "b": 5.539, "c": 9.638}, "sites": [["K", "4c", 0.1564, 0.25, 0.0845], ["Eu", "4c", -0.0024, 0.25, 0.6954], ["P", "4c", 0.2274, 0.25, 0.4167], ["O", "4c", 0.0175, 0.25, 0.4236], ["O", "4c", 0.306, 0.25, 0.5661], ["O", "8d", 0.2078, 0.5212, 0.8393]], "relaxed_in": "r²SCAN", "starting_structure": "a calculated one from the Materials Project"}, "ground_state": {"method": "r²SCAN", "program": "our DFT code", "energy_above_hull_meV_per_atom": 0, "magnetic_order": "ferromagnetic", "kind_of_order_is_decided_in_this_method": false}, "notes_on_the_results": {"notes": ["The remaining notes are on the crystal's structure and ground state.", "Going by its formulas, the lowest mixture of competing phases holds more trivalent Eu than the crystal does. r²SCAN binds that ion too weakly, and so puts the crystal too low against that mixture.", "The magnetic order is undecided, since the lowest states are too close to rank with confidence.", "The gap depends on the order: in r²SCAN and on the same k-points, another state, with opposed spins and no net moment, has a gap that is 0.17 eV wider."]}, "run_times": {"this_property": ["Our DFT code, r²SCAN single point with Bader charges (28 atoms, 96 k-points, spin-polarised): 53 s on 16 vCPUs (AMD EPYC)."]}}